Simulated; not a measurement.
{"formula": "CeCuSe2", "space_group": "P2_1/c", "property": "magnetic ground state among collinear orders", "method": {"name": "r²SCAN", "program": "dft", "known_error": "On compounds of Ce, Yb and the actinides in our tests, it told rightly whether a magnet has a net moment or is an antiferromagnet in 29 of 41, and gave moments to 30 of 43 that have no magnetic order."}, "notes": ["The moments are spins alone, and a site's is that within a sphere whose radius is about 0.4 of its atom's shortest bond.", "r²SCAN leaves the 4f electron of trivalent Ce at the Fermi level, which can make an insulator a metal. A partly filled 4f shell has several states in r²SCAN, and a calculation can end in one that is up to 0.1 eV per atom above the lowest.", "Beside the open 4f shell of trivalent Ce, Eu or Yb, the gap in r²SCAN usually opens at the 4f levels, and was 4 to 8 times too narrow in our tests on five oxides.", "The moment on Ce is the spin alone, without the orbital moment, which opposes the spin and is usually larger."], "caution": "Some of these results are doubtful; see the notes after them.", "values": {"magnetic_order": "ferromagnetic", "kind_of_order_is_decided_in_this_method": false, "net_moment_μB_per_formula_unit": 1.0, "magnetisation_T": 0.13, "site_moments_μB": {"Ce": 1.0}, "list_of_orders": [{"order": "spins opposed in none of the Ce–Ce pairs at 4.17 Å, none at 4.59 Å, all at 4.82 Å, all at 5.75 Å and none at 5.77 Å", "energy_meV_per_magnetic_atom": -0.3}, {"order": "parallel spins", "energy_meV_per_magnetic_atom": 0}, {"order": "spins opposed in none of the Ce–Ce pairs at 4.17 Å, half at 4.59 Å, none at 4.82 Å, half at 5.75 Å and half at 5.77 Å", "energy_meV_per_magnetic_atom": 0.4}, {"order": "spins opposed in half of the Ce–Ce pairs at 4.17 Å, half at 4.59 Å, half at 4.82 Å, half at 5.75 Å and half at 5.77 Å", "energy_meV_per_magnetic_atom": 0.7}, {"order": "spins opposed in all of the Ce–Ce pairs at 4.17 Å, none at 4.59 Å, none at 4.82 Å, all at 5.75 Å and all at 5.77 Å", "energy_meV_per_magnetic_atom": 1.3}]}, "structure": {"cell": {"a": 6.808, "b": 7.519, "c": 7.197, "beta": 97.25}, "sites": [["Ce", "4e", 0.1922, 0.0497, 0.3025], ["Cu", "4e", 0.4306, 0.6574, 0.4531], ["Se", "4e", 0.0883, 0.7244, 0.4979], ["Se", "4e", 0.4082, 0.1144, 0.721]], "relaxed_in": "r²SCAN", "starting_structure": "a measured one from the Crystallography Open Database"}, "ground_state": {"method": "r²SCAN", "program": "dft", "energy_above_hull_meV_per_atom": 0}, "notes_on_the_results": {"notes": ["By their coarse meshes of k-points, the list's energies can be several meV off.", "The magnetic order is undecided, since the lowest states are too close to rank with confidence. One of them has opposed spins and no net moment, and the values are for another. The pairs that Se bridges at over 140° are Ce–Se–Ce at 5.75 Å (145°) and 5.77 Å (149°).", "No state is clearly lower than this one, of those found from 14 collinear starts. The list's distances and energies, per Ce, are from rougher runs with fewer k-points, on the structure relaxed from parallel spins. With the full k-points, and relaxed only where that promised a gain, the best other state lies 0.3 meV per Ce lower. That is so slight that parallel spins are shown by convention. The gap depends on the order: in r²SCAN and on the same k-points, another state, with opposed spins and no net moment, has a gap that is 0.12 eV wider. In the rougher runs, an opposed order at +1.3 meV per Ce has a gap in r²SCAN that is 0.18 eV wider than parallel spins'. The list leaves out further states, from +1.0 up."]}}